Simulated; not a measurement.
{"material": "amorphous Hf₅₉Nb₂₉Y₁₂ oxide", "nominal_atomic_percent": {"Hf": 19.12, "Nb": 9.4, "O": 67.59, "Y": 3.89}, "how_its_cells_were_made": "The learned potential PET-MAD-S 1.6 cooled 6 melts of about 100 atoms (starting temperature 4300 to 4500 K) at 95 to 99 K/ps, with its pressure corrected to DFT's, to 45% of their starting temperature, and then to 300 K in a few ps. VASP, in r²SCAN+rVV10 without spin, then relaxed each glass's atoms and volume at 0 K. Springs kept the hot anions from pairing. So fast a quench leaves more disorder than a real glass has, and the composition may really crystallise or unmix.", "cell": "Number 6 of 6. One cell's values scatter about the glass's.", "atoms_in_the_cell": {"Hf": 19, "Nb": 10, "O": 69, "Y": 4}, "structure": {"method": "A learned potential's quench, last relaxed in r²SCAN+rVV10 by our DFT code.", "cubic_cell_side_angstrom": 11.134, "positions_angstrom": {"Hf": [[8.17, 5.43, 7.64], [10.68, 7.92, 2.89], [2.31, 2.7, 7.83], [3.65, 2.18, 4.94], [6.79, 1.69, 3.72], [3.28, 5.95, 6.75], [1.93, 10.5, 4.58], [9.35, 4.66, 4.65], [3.93, 1.98, 10.68], [9.84, 2.79, 2.15], [3.52, 5.13, 9.76], [7.43, 6.32, 2.72], [11.02, 2.15, 5.67], [9.36, 2.43, 8.16], [1.22, 4.98, 0.83], [5.93, 4.51, 5.21], [4.34, 4.08, 2.01], [0.35, 7.61, 5.94], [8.95, 8.53, 7.78]], "Nb": [[1.55, 5.04, 3.73], [0.34, 1.58, 10.61], [6.14, 10.29, 9.35], [4.2, 10.54, 6.95], [10.71, 9.36, 10.89], [6.22, 6.87, 10.82], [8.92, 5.03, 10.85], [6.47, 7.85, 5.61], [9.32, 10.52, 5.23], [4.02, 0.11, 2.63]], "O": [[2.99, 3.7, 0.33], [10.43, 9.28, 6.59], [0.05, 0.25, 4.88], [5.19, 9.05, 6.09], [0.62, 6.25, 2.49], [4.31, 6.27, 8.41], [5.88, 8.35, 9.8], [5.46, 1.09, 9.73], [2.47, 1.07, 3.45], [3.78, 1.34, 7.22], [2.06, 6.34, 5.02], [7.64, 5.92, 4.98], [4.8, 5.72, 0.09], [8.88, 3.3, 0.33], [7.48, 3.51, 4.32], [6.76, 8.06, 3.78], [9.03, 4.81, 2.67], [9.54, 4.55, 9.02], [5.07, 6.42, 5.67], [3.61, 0.51, 0.86], [1.86, 2.03, 5.89], [9.18, 3.89, 6.57], [7.67, 6.07, 9.6], [3.1, 9.72, 3.05], [3.83, 4.04, 6.22], [7.92, 9.85, 8.83], [4.11, 3.3, 9.01], [9.51, 1.08, 6.67], [7.34, 7.27, 7.33], [0.68, 10.74, 10.36], [8.05, 9.18, 5.96], [7.4, 5.56, 0.79], [9.82, 2.6, 4.11], [7.57, 2.58, 8.99], [7.85, 0.39, 4.75], [8.87, 7.6, 2.15], [9.83, 1.36, 9.79], [4.11, 0.15, 4.94], [0.53, 3.77, 2.36], [6.43, 7.79, 1.27], [2.13, 1.68, 9.62], [10.3, 6.65, 4.6], [0.45, 3.49, 10.7], [0.42, 8.58, 1.19], [4.24, 9.95, 8.71], [6.54, 4.43, 7.12], [5.93, 11.0, 2.78], [6.07, 0.05, 7.51], [8.03, 1.64, 2.12], [10.3, 8.18, 9.41], [6.72, 10.64, 0.01], [9.23, 10.02, 0.53], [9.47, 9.7, 3.57], [1.91, 6.1, 10.41], [5.68, 5.14, 3.08], [5.64, 2.4, 5.47], [11.0, 1.38, 1.25], [0.81, 8.78, 4.32], [2.09, 4.7, 8.13], [2.44, 9.93, 6.42], [5.45, 2.91, 0.6], [9.92, 6.66, 7.26], [0.26, 2.64, 7.74], [3.05, 3.8, 3.75], [10.48, 5.9, 0.07], [1.58, 7.09, 7.41], [2.79, 5.44, 2.09], [4.83, 2.22, 3.06], [0.33, 4.2, 5.03]], "Y": [[5.77, 2.31, 7.76], [7.23, 1.73, 11.11], [0.31, 6.04, 8.89], [7.58, 9.63, 1.99]]}}, "density": {"method": "The volume that VASP's r²SCAN+rVV10 gave after the learned potential's quench.", "known_error": "It was 4% from the measured density (root mean square) in 45 oxide glasses and dense films.", "g_per_cm3": 6.95}, "thermal_conductivity": {"method": "Calculated by the harmonic theory of Allen and Feldman, in r²SCAN+rVV10 without spin, by our plane-wave PAW DFT code. That relaxed the cell's atoms again at its volume, to 0.003 eV/Å, and found its force constants by perturbation theory, at 500 eV and Γ. They were interpolated to 4×4×4 wavevectors, with the long-ranged forces of the Born charges. A mode's diffusivity sums its couplings to the others by the heat flux, and we gave that sum's delta function a Gaussian's standard deviation of 1.1 meV, which is four spacings of the lower half of the modes. The modes have Bose–Einstein statistics, and the structure is frozen at every temperature. Anharmonicity, the long free paths of sound waves, any electrons' heat and a film's interfaces are left out.", "known_error": "It usually reads low, and it failed its check on films. For about 55 bulk oxide glasses at room temperature, it gave a median 0.8 of the measured value, and 0.65 to 1.1 for eight in ten. About a quarter of those were measured as diffusivities, which we multiplied by our own heat capacities. For 19 oxide and nitride films the median was 0.8 too, but that range was 0.5 to 1.6, and it predicted the changes between one laboratory's films no better than assuming none. In–Zn and In–Ga–Zn oxides read 0.45 to 0.75, and no oxide of Hf or Zr could be checked. Other temperatures are nearly unchecked, and the cold values can be much lower still, as Si₃N₄'s was at 100 K.", "at_300_k_w_per_m_k": 0.713, "along_x_y_and_z_at_300_k_w_per_m_k": [0.707, 0.663, 0.769], "by_temperature_w_per_m_k": {"100 K": 0.352, "150 K": 0.484, "200 K": 0.585, "250 K": 0.659, "300 K": 0.713, "400 K": 0.781, "500 K": 0.819, "600 K": 0.842}}, "dielectric_response": {"method": "Perturbation theory in r²SCAN+rVV10 by our DFT code, on a shifted 2×2×2 mesh, with the ions' part from the harmonic modes at Γ. One soft mode can dominate that part in a cell.", "known_error": "These weren't themselves checked against measurements. In 356 oxide cells both constants were a median 2% above those of a method in VASP, whose static constant erred by about 25% against measured oxides. That one was 1.6 to 1.8 times too high for five of nine films with much La or Zr, and only 0.4 to 0.6 of the four highest measured constants, those of Nb₂O₅, SrTa₂O₆, LaLuO₃ and a bismuth borate.", "electronic_dielectric_constant": 4.21, "static_dielectric_constant": 18.4, "mean_born_charges_e": {"Hf": 4.99, "Nb": 5.7, "O": -2.44, "Y": 4.04}}, "run_times": ["r²SCAN+rVV10 relaxation, perturbation theory with a field and Allen–Feldman sums in our DFT code (102 atoms): 772 s on 16 vCPUs (AMD EPYC)."]}